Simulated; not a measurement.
{"formula": "ZrPd6Zn5", "space_group": "Cmmm", "property": "orbital make-up of the electronic states", "method": {"name": "r²SCAN, with Löwdin's projections of the states", "program": "our DFT code", "known_error": "In our tests on 61 crystals, our DFT code and VASP agreed within 0.05 eV on a centre and 1 point on a share nine times in ten, but another choice of orbitals often changes a share by 10 to 60% of itself, and typically moves a centre by 0.1 eV, or by 0.3 for an early metal's d and 0.7 for a metal's p."}, "notes": ["Our DFT code projects the states on free atoms' orbitals, made orthogonal by Löwdin's method, and our own script averages over energy, so counts and shares are approximate.", "A shell's centre is the mean energy of the middle 80% of its filled states, over all its element's atoms, and its marks are the means around their 10% and 90% points. Its count includes its share of the bonds, so a formally empty shell has one too.", "In our tests against measurement (in arXiv:1505.05245 and arXiv:2007.11150), r²SCAN put the d states of Zn and Cd 1.6 to 3.2 eV too high.", "Energies are from the Fermi level, and states are counted down to −12 eV, or −17 for Zr 4d and Zn 3d. A shell may have gaps between its marks, so its centre is a mean and needn't be a level. Weight in a distant band can pull a mark far out, and the centre too.", "Densities of states are of both spins, and are converged to about 5%, except beside narrow peaks and in dips. Those at the Fermi level are averaged over about 0.1 eV, so beside a steep edge they take in its tail."], "caution": "Some of these results are doubtful; see the notes after them.", "values": {"filled_shells": {"Zr 4d": {"electrons_per_atom": 3.1, "centre_eV": -3.29, "lower_mark_eV": -6.1, "upper_mark_eV": -0.5}, "Pd 4d": {"electrons_per_atom": 9.4, "centre_eV": -3.6, "lower_mark_eV": -5.5, "upper_mark_eV": -2.2}, "Zn 3d": {"electrons_per_atom": 10.0, "centre_eV": -7.59, "lower_mark_eV": -7.9, "upper_mark_eV": -6.9}}, "states_at_the_fermi_level_per_eV_per_atom": 0.28, "mean_states_per_eV_per_atom_in_ranges_from_the_fermi_level": {"−1.5 to 0 eV": 0.29, "−0.3 to 0 eV": 0.29, "0 to 0.3 eV": 0.32, "0 to 1.5 eV": 0.41}, "shares_at_the_fermi_level_percent": {"Pd 4d": 23, "Zr 4d": 22, "Zn 3d": 1, "the rest": 54}, "states_at_the_fermi_level_per_eV_per_atom_of_its_element": {"Zr 4d": 0.74, "Pd 4d": 0.13, "Zn 3d": 0.006}}, "structure": {"cell": {"a": 4.088, "b": 12.169, "c": 7.087}, "sites": [["Zr", "2a", 0, 0, 0], ["Pd", "4l", 0, 0.5, 0.2581], ["Pd", "8n", 0, 0.1691, 0.2586], ["Zn", "2d", 0, 0, 0.5], ["Zn", "4i", 0, 0.3268, 0], ["Zn", "4j", 0, 0.3371, 0.5]], "relaxed_in": "r²SCAN", "starting_structure": "a calculated one from the Alexandria database"}, "ground_state": {"method": "r²SCAN", "program": "our DFT code", "energy_above_hull_meV_per_atom": 27, "magnetic_order": "none"}, "notes_on_the_results": {"notes": ["Within 1.5 eV of the Fermi level the density of states, per eV and atom and averaged over about 0.1 eV, is highest (0.73) at +0.45 eV. It stays above half of that from +0.23 to +0.68 eV. Within 1.5 eV of the Fermi level it is lowest (0.26) at −0.90 eV.", "The rest of the states lies in shells that aren't named, such as most elements' outer s, or in no orbital, as between the atoms. At the Fermi level it is so large that the named shells are a poor description. Most metals' empty p shells aren't projected on, so their neighbours' counts and shares take in part of that weight."]}, "run_times": {"this_property": ["Our DFT code, r²SCAN single point with density of states (12 atoms, 405 k-points, 2,890-point k-mesh for the density of states): 50 s on 16 vCPUs (AMD EPYC)."]}}